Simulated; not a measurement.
{"formula": "C24H18CuN8O2", "space_group": "P-1", "property": "orbital make-up of the electronic states", "method": {"name": "r²SCAN+rVV10, with Löwdin's projections of the states", "program": "our DFT code", "known_error": "In our tests on 61 crystals, our DFT code and VASP agreed within 0.05 eV on a centre and 1 point on a share nine times in ten, but another choice of orbitals often changes a share by 10 to 60% of itself, and typically moves a centre by 0.1 eV, or by 0.3 for an early metal's d and 0.7 for a metal's p."}, "notes": ["Our DFT code projects the states on free atoms' orbitals, made orthogonal by Löwdin's method, and our own script averages over energy, so counts and shares are approximate.", "A shell's centre is the mean energy of the middle 80% of its filled states, over all its element's atoms, and its marks are the means around their 10% and 90% points. Its count includes its share of the bonds, so a formally empty shell has one too.", "Energies are from the valence-band top, and states are counted down to −12 eV. A shell may have gaps between its marks, so its centre is a mean and needn't be a level. Weight in a distant band can pull a mark far out, and the centre too.", "The shares of the highest filled and the lowest empty state are means over any states that are degenerate with them. Those within 0.3 eV can differ, since a flatter band nearby can outweigh that state.", "The rest of the states lies in shells that aren't named, such as most elements' outer s, or in no orbital, as between the atoms. Most metals' empty p shells aren't projected on, so their neighbours' counts and shares take in part of that weight.", "The remaining notes are on the crystal's structure and ground state.", "r²SCAN makes azides too stable beside N₂. So an azide can seem stable though the real one would release energy by giving off N₂.", "Without a U, the gap in r²SCAN+rVV10 of a compound with moments on an open d shell can be several times too narrow.", "r²SCAN+rVV10 can choose the wrong magnetic order, or give one to a crystal that really has none."], "caution": "Some of these results are doubtful; see the notes after them.", "values": {"filled_shells": {"Cu 3d": {"electrons_per_atom": 9.3, "centre_eV": -2.33, "lower_mark_eV": -4.6, "upper_mark_eV": -1.0}, "C 2p": {"electrons_per_atom": 2.7, "centre_eV": -5.5, "lower_mark_eV": -9.7, "upper_mark_eV": -2.0}, "O 2p": {"electrons_per_atom": 4.5, "centre_eV": -4.19, "lower_mark_eV": -7.4, "upper_mark_eV": -1.5}, "N 2p": {"electrons_per_atom": 3.2, "centre_eV": -4.9, "lower_mark_eV": -7.9, "upper_mark_eV": -0.7}, "H 1s": {"electrons_per_atom": 0.7, "centre_eV": -6.48, "lower_mark_eV": -10.1, "upper_mark_eV": -3.8}}, "shares_within_0.3_eV_of_the_valence_band_top_percent": {"N 2p": 64, "Cu 3d": 25, "C 2p": 3, "H 1s": 1, "the rest": 7}, "shares_within_0.3_eV_of_the_conduction_band_bottom_percent": {"C 2p": 33, "N 2p": 26, "Cu 3d": 26, "O 2p": 8, "H 1s": 1, "the rest": 6}, "shares_of_the_highest_filled_state_percent": {"N 2p": 65, "Cu 3d": 25, "C 2p": 2, "H 1s": 1, "the rest": 6}, "shares_of_the_lowest_empty_state_percent": {"Cu 3d": 43, "N 2p": 37, "C 2p": 10, "O 2p": 2, "H 1s": 1, "the rest": 8}}, "structure": {"cell": {"a": 3.606, "b": 8.702, "c": 16.386, "alpha": 94.18, "beta": 96.21, "gamma": 100.92}, "sites": [["Cu", "1a", 0, 0, 0], ["C", "2i", 0.0444, 0.2838, 0.1095], ["C", "2i", 0.0831, 0.3769, 0.1834], ["C", "2i", 0.196, 0.3175, 0.2565], ["C", "2i", 0.2045, 0.4026, 0.3399], ["C", "2i", 0.2268, 0.0803, 0.176], ["C", "2i", 0.2703, 0.1657, 0.252], ["C", "2i", 0.2969, 0.11, 0.6067], ["C", "2i", 0.2876, 0.1841, 0.6843], ["C", "2i", 0.3834, 0.5708, 0.3568], ["C", "2i", 0.3761, 0.6461, 0.435], ["C", "2i", 0.463, 0.196, 0.5469], ["C", "2i", 0.4407, 0.3429, 0.7023], ["O", "2i", 0.0522, 0.3272, 0.3919], ["N", "2i", 0.1123, 0.1378, 0.1058], ["N", "2i", 0.3096, 0.3719, 0.9056], ["N", "2i", 0.3664, 0.2554, 0.9291], ["N", "2i", 0.4312, 0.1352, 0.9533], ["H", "2i", 0.0147, 0.4922, 0.1815], ["H", "2i", 0.0464, 0.6727, 0.9481], ["H", "2i", 0.1547, 0.1189, 0.7309], ["H", "2i", 0.1709, -0.0141, 0.5927], ["H", "2i", 0.2418, 0.5804, 0.4812], ["H", "2i", 0.284, 0.9624, 0.1693], ["H", "2i", 0.3618, 0.1156, 0.3075], ["H", "2i", 0.4211, 0.3977, 0.7627], ["H", "2i", 0.4677, 0.1404, 0.4858]], "relaxed_in": "r²SCAN+rVV10", "starting_structure": "a measured one from the Crystallography Open Database"}, "ground_state": {"method": "r²SCAN+rVV10", "program": "our DFT code", "energy_above_hull_meV_per_atom": 300, "magnetic_order": "antiferromagnetic"}, "notes_on_the_results": {"notes": ["What a shell has below the lowest energy that is counted, as in the 2s bands of N, O and F, is left out, so its count can be short. That limit may run through a band here, so the marks and centres of H 1s may depend on it.", "The remaining notes are on the crystal's structure and ground state.", "Its volume ends 8% smaller than in the measured structure from which it began. The calculation leaves out thermal and zero-point expansion."]}, "run_times": {"this_property": ["Our DFT code, r²SCAN+rVV10 single point with density of states (106 atoms, 36 k-points, 224-point k-mesh for the density of states, spin-polarised): 15 min on 16 vCPUs (Intel Xeon)."]}}